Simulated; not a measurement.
{"formula": "La2MoN4", "space_group": "P2_1/c", "property": "surface energy and band edges", "of": {"face": "(0 1 0)", "termination": "N, with La at 0.19 Å and LaN2 at 1.39 Å beneath it as cut"}, "method": {"name": "r²SCAN on a slab, with HSE06 for the band edges that are marked so", "program": "dft", "known_error": "In our tests on ten faces, ionisation energies were on average 0.4 eV off in HSE06 and 0.8 in r²SCAN, and up to 1.1 and 1.7 too low (MgO), and seven faces' affinities 0.3 and 0.4 eV off on average, and up to 0.9 and 1.2; the surface energy is untested."}, "notes": ["The cut isn't flat, but goes round some atoms.", "The cut breaks 23.0 La–N (2.38 to 2.96 Å) bonds per nm², for the two new faces together.", "The slab is bare and stoichiometric. A learned potential (PET-OMat) chose its cut and starting positions, from which r²SCAN relaxed it, with its middle held. A reconstruction may have been missed.", "The remaining notes are on the crystal's structure and ground state.", "The gap in r²SCAN is typically 20 to 30% too narrow, by our tests."], "caution": "Some of these results are doubtful; see the notes after them.", "values": {"surface_energy_J_per_m2": 1.02, "ionisation_energy_eV": 3.57, "electron_affinity_eV": 1.39, "ionisation_energy_hse06_eV": 3.94, "electron_affinity_hse06_eV": 1.15, "gap_at_face_eV": 2.19, "tensile_surface_stress_averaged_over_directions_N_per_m": 0.8, "outer_atoms_move_out_from_slab_middle_A": {"N": -0.26}}, "structure": {"cell": {"a": 5.995, "b": 7.397, "c": 11.405, "beta": 117.04}, "sites": [["La", "4e", 0.0249, 0.0055, 0.3011], ["La", "4e", 0.2977, 0.6591, 0.5682], ["Mo", "4e", 0.3506, 0.218, 0.585], ["N", "4e", 0.1309, 0.1671, 0.1362], ["N", "4e", 0.266, 0.5196, 0.0572], ["N", "4e", 0.2794, 0.1773, 0.9234], ["N", "4e", 0.3108, 0.7473, 0.7971]], "relaxed_in": "r²SCAN", "starting_structure": "a guess, made by putting other elements into another crystal's structure, and relaxing or resizing it with learned potentials", "slab": {"atoms": 84, "thickness_A": 22.2, "surface_cell": {"a": 5.99, "b": 10.19, "gamma": 94.6}}}, "ground_state": {"method": "r²SCAN", "program": "dft", "energy_above_hull_meV_per_atom": 0, "magnetic_order": "none"}, "notes_on_the_results": {"notes": ["The surface stress isn't converged with thickness: a thinner slab gives 1.0 N/m."]}, "run_times": {"this_property": ["The learned potential PET-OMat, first guess at the structure, which DFT may not use (28 atoms): 11 s on 4 vCPUs (Intel Xeon).", "The learned potential PET-OMat, screening and relaxations of candidate slabs, 3 runs (at most 128 atoms): from 2.3 min (1 face) to 13 min (14 faces) on 16 vCPUs, summing to 19 min.", "r²SCAN relaxation in a fixed cell, 6 runs (cell with vacuum): from 47 s (56 atoms, 6 k-points, 6 steps) to 1.9 min (84 atoms, 9 k-points, 9 steps) on 16 vCPUs (Intel Xeon), summing to 6.6 min.", "r²SCAN single point, 9 runs (cell with vacuum): from 23 s (56 atoms, 6 k-points) to 66 s (84 atoms, 8 k-points) on 16 vCPUs (Intel Xeon), summing to 5.9 min.", "r²SCAN single point, 3 runs (28 atoms): from 52 s (36 k-points) to 80 s (40 k-points) on 4 vCPUs (Intel Xeon), summing to 3.3 min.", "r²SCAN single point with band energies, 3 runs (84 atoms, bands at 22 k-points, cell with vacuum): from 2.2 min (8 k-points) to 3.0 min (12 k-points) on 16 vCPUs (Intel Xeon), summing to 7.5 min.", "r²SCAN single point with band energies, 2 runs (28 atoms, bands at 1 k-point): 38 s (16 k-points) and 47 s (24 k-points) on 4 vCPUs (Intel Xeon).", "HSE06 single point with band energies (28 atoms, 24 k-points, bands at 1 k-point): 52 s on 16 vCPUs (Intel Xeon).", "HSE06 single point, 3 runs (56 atoms, cell with vacuum): from 92 s (3 k-points) to 3.8 min (6 k-points) on 16 vCPUs (Intel Xeon), summing to 8.0 min.", "Together these used 13 vCPU-hours.", "These runs were for 3 cuts of its faces together."]}}